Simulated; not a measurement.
{"formula": "Ca2ZnSi2O7", "space_group": "P-42_1m", "property": "the electronic and static permittivities, Born charges and optical vibrations at Γ", "method": {"name": "the dielectric response, starting from the crystal as relaxed in B3LYP", "program": "our DFT code", "run_in": "B3LYP", "as_run": ["Our DFT code calculated the response to a field and the vibrations at Γ by perturbation theory in B3LYP, for the relaxed crystal. The force constants come from a coarser k-mesh than usual, and are corrected by the change that r²SCAN shows between the two."], "by_quantity": ["birefringence: B3LYP, of the electrons alone, at long wavelengths; in size", "refractive index: B3LYP, of the electrons alone, at long wavelengths"], "in_general": "Perturbation theory gives the electronic permittivity and, except in most magnets, the Born charges. Where it can't take the ground state's functional, another stands in. Harmonic vibrations give the ions' part. Against measurements, r²SCAN's electronic permittivity was typically 5% off (HSE06's 2%), at worst 31% high or 66% low, and the top frequency 3%. Across 120 crystals, r²SCAN's static permittivity was typically 4% off below 20, and 21% above. Our DFT code gives the electrons' response and force constants. A repeat uses VASP. Our own scripts take slopes where runs give only forces or Berry phases, impose symmetry and sum rules, find the modes, and apply Gonze and Lee's formulas."}, "notes": ["Our DFT code calculated the response to a field and the vibrations at Γ by perturbation theory in B3LYP, for the relaxed crystal. The force constants come from a coarser k-mesh than usual, and are corrected by the change that r²SCAN shows between the two."], "caution": "Some of these results are doubtful; see the notes after them.", "structure": {"cell": {"a": 7.89, "c": 5.05}, "sites": [["Ca", "4e", 0.1706, 0.6706, 0.499], ["Zn", "2a", 0, 0, 0], ["Si", "4e", 0.3598, 0.8598, 0.0661], ["O", "2c", 0, 0.5, 0.8186], ["O", "4e", 0.3576, 0.8576, 0.7499], ["O", "8f", 0.0824, 0.1869, 0.7827]], "relaxed_in": "B3LYP", "starting_structure": "a measured one from the Crystallography Open Database"}, "values": {"electronic_permittivity": 2.74, "static_permittivity": 12.2, "refractive_index": 1.656, "birefringence": 0.008, "lowest_optical_vibration_at_Γ_in_cm⁻¹": 9, "highest_vibration_at_Γ_without_the_longitudinal_shift_in_cm⁻¹": 1010, "highest_vibration_at_Γ_with_the_longitudinal_shift_in_cm⁻¹": 1084}, "notes_on_the_results": {"notes": ["Electronic permittivity ε∞, with the ions held: 2.75 in the plane of a and b and 2.72 along c, with a mean of 2.74. Well below the gap and above the vibrations, the mean gives a refractive index of 1.656, and the birefringence is 0.008, with the lower index for a field along c.", "Born charges in e, as means over directions: Ca +2.42 (principal values +2.17, +2.39 and +2.70), Zn +2.04 (principal values +1.66, +2.23 and +2.23), Si +2.92, O1 −1.93 (principal values −2.88, −1.52 and −1.37), O2 −1.76 (principal values −2.22, −1.62 and −1.45), O3 −1.81 (principal values −2.24, −1.69 and −1.51).", "Static permittivity, with the ions free and the cell held: 14.6 in the plane of a and b and 7.56 along c, with a mean of 12.2. Of the 9.49 that the ions add to the mean, 5.21 comes from the vibration at 112 cm⁻¹ (kinetic energy 47% Ca and 38% O). The lowest vibration that adds 0.1 or more is at 56 cm⁻¹ (54% O, 27% Ca and 13% Zn), and adds 0.42. The polar vibrations' mean frequency, weighted by what each adds and taken over inverse squares, is 124 cm⁻¹.", "Optical vibrations at Γ, without the longitudinal shift, run from 9 to 1010 cm⁻¹, and number 69. The lowest one's kinetic energy is 51% Ca and 46% O, and the highest one's 70% O and 29% Si. With the field that a long polar wave brings, the highest frequency in any direction is 1084 cm⁻¹, and that vibration's kinetic energy is 52% O and 48% Si.", "The lowest frequency is too near zero to tell whether the crystal would distort, since for such a vibration a real one under 20 cm⁻¹ can't be told from an imaginary one."], "on_the_method": {"caveats": ["The lowest frequency is too near zero to tell whether the crystal would distort, since for such a vibration a real one under 20 cm⁻¹ can't be told from an imaginary one."]}}, "run_times": {"this_calculation": ["Our DFT code, B3LYP DFPT Γ-point phonons with their ground state (24 atoms, 16 k-points): 15 min on 16 vCPUs (AMD EPYC).", "Our DFT code, r²SCAN DFPT Γ-point phonons with their ground state, 2 runs (24 atoms): 20 s (16 k-points) and 36 s (45 k-points) on 16 vCPUs (AMD EPYC).", "Our DFT code, B3LYP single point (24 atoms, 8 k-points): 17 s on 16 vCPUs (AMD EPYC).", "Our DFT code, B3LYP DFPT permittivity and Born charges with their ground state (24 atoms, 8 k-points): 2.8 min on 16 vCPUs (AMD EPYC).", "Together these used 5.1 vCPU-hours."]}}